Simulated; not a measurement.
{"formula": "Mg2ZnN2", "space_group": "I4/mmm", "property": "point defect", "of": {"defect": "Mg on Zn's site"}, "method": {"name": "r²SCAN supercell at one k-point, searched from several starting structures in PBEsol, relaxed in VASP, given its energies by single points in our DFT code, corrected for its size, and set against HSE06's band edges", "program": "VASP 6.6.1 for the supercells' structures, with our DFT code for their energies, our DFT code for the band edges and the permittivity, and pydefect 0.10.1 for the correction", "known_error": "This sort of defect wasn't checked systematically, but donors' levels deeper than 0.1 eV were 0.4 eV from measured ones on average, and anion vacancies' 0.6 eV; formation energies were 0.5 eV off for Schottky and Frenkel pairs, nearly all in halides, and a like calculation of neutral oxygen vacancies was 0.8 eV off. All those tests but the oxygen vacancies' had VASP's energies for the supercells, and not our DFT code's. The cells weren't relaxed again in our DFT code, which would usually change the energies only slightly."}, "notes": ["Charges from +2 to −2 were calculated, in a supercell of 65 atoms whose images lie 10.0 Å apart. There, at one mean-value k-point, away from Γ, VASP relaxed 14 defect structures with PBEsol, and then, with r²SCAN, the best at each charge that the defect held. A relaxation stops, often at its first step in the second functional, once it is predicted to gain under 4 meV more in the first or 8 meV in the second, and that gain is counted. One that runs out of steps may have up to 50 meV left. The size correction (after Kumagai and Oba) uses a static permittivity of 11.7 to 12.7 by axis."], "caution": "Some of these results are doubtful; see the notes after them.", "structure": {"cell": {"a": 3.128, "c": 12.132}, "sites": [["Mg", "4e", 0, 0, 0.3277], ["Zn", "2a", 0, 0, 0], ["N", "4e", 0, 0, 0.1504]], "relaxed_in": "r²SCAN", "starting_structure": "a calculated one, made by putting other elements into a structure from the Materials Project or the Crystallography Open Database and relaxing it with the learned potential PET-OMat"}, "values": {"host_band_gap_eV": 1.33, "stable_charges": [2, 0], "further_charges_may_be_stable": true, "transition_levels": [{"charges": "+2/0", "above_valence_band_eV": null, "below_conduction_band_eV": null}], "formation_energy_with_fermi_level_at_valence_band_top_eV": {"+2": null, "0": 1.46}, "formation_energy_with_fermi_level_in_mid_gap_eV": null, "growth_for_these_energies": {"chemical_potentials_from_elements_at_0_K_eV": {"Mg": -1.33, "Zn": 0.0}, "in_equilibrium_with": ["the phases into which the crystal would decompose, in its place", "elemental Zn", "solid Mg₃N₂ from the Materials Project", "solid Mg₅Zn₄N₆ from our own calculations"]}}, "ground_state": {"method": "r²SCAN", "program": "our DFT code", "energy_above_hull_meV_per_atom": 62, "magnetic_order": "none"}, "notes_on_the_results": {"notes": ["Aligned by the mean electrostatic potential, HSE06's valence-band top lies 0.57 eV below r²SCAN's, and its conduction-band bottom 0.01 eV above r²SCAN's, whose gap is 0.75 eV with the supercell's settings. Unless it is said below, a deep level stays put while those edges move, so its depth changes by that edge's shift.", "The formation energies and levels are from single points in our DFT code with r²SCAN, at the same k-point, on the structures that VASP relaxed: the perfect cell's and the defect's at charges of +2 and 0. The elements' energies are our DFT code's too, as the chemical potentials are. The structures, the spins and the orbitals that decide which states count are VASP's. So are r²SCAN's own gap and band edges above.", "A charge between +2 and 0 may be stable too.", "At a charge of 0, it has 2 N at 1.91 Å, where Zn had 2 N at 1.82 Å. At a charge of +2, it has 3 N at 1.97 to 2.06 Å, where Zn had 2 N at 1.82 Å, and 2 N atoms have moved 1.5 to 1.7 Å off their sites, and two N have formed a bond of 1.56 Å.", "By these energies the crystal can't form from N₂ at 1000 K and 1 bar (−1.03 eV for N), so, of the growths that its competing phases allow, the one that needs the least of that gas is taken, whether or not it is the best. These energies put the crystal 45 meV per atom above its competing phases of other formulas, so it is taken as level with them, which narrows the chemical potentials' range or fixes them.", "The level (+2/0) lies inside r²SCAN's own valence band, and would leave the gap if it moved with that edge to HSE06's. An electron that might trap itself beside it wasn't sought. This Mg has no valence electron left to give once the defect's charge is 0, so at +2 the further holes are on the host's atoms. Only the nearest neighbours are listed, so longer bonds may be left out.", "With two or more holes, this defect may have a lower structure than the search found, since the atoms around it can then bond or move in more ways than were tried. So the values that this is likeliest to change aren't given, and the others are for the structures that were found.", "The remaining notes are on the crystal's structure and ground state.", "The crystal lies 62 meV per atom above another structure of this formula, one from our own calculations in space group I4/mmm too but with its atoms arranged differently.", "At its size, the gap in r²SCAN is typically 20 to 40% too narrow, by our tests, and can be under half the real one."]}, "run_times": {"this_property": ["Our DFT code, r²SCAN single point (5 atoms, 144 k-points): 3 s on 4 vCPUs (Intel Xeon Platinum 8488C).", "Our DFT code, HSE06 single point with band energies (5 atoms, 243 k-points, bands at 2 k-points): 17 s on 16 vCPUs (Intel Xeon).", "Our DFT code, r²SCAN single point with band energies (5 atoms, 486 k-points, bands at 4 k-points): 3 s on 4 vCPUs (Intel Xeon 6975P-C).", "Our DFT code, r²SCAN DFPT Γ-point phonons, permittivity and Born charges with their ground state (5 atoms, 400 k-points, further k-points of its own for the field's response): 14 s on 16 vCPUs (AMD EPYC).", "pydefect, finite-size charge corrections, 12 runs: 2 to 4 s each on 4 vCPUs (AMD EPYC), summing to 29 s.", "Our DFT code, r²SCAN single point, 3 runs (65 atoms, 1 k-point): from 13 s (charged cell) to 17 s on 4 vCPUs (Intel Xeon), summing to 45 s.", "Its runs, timed or not, include those on the perfect crystal, and any on an element, but not those behind its hull of competing phases."]}}